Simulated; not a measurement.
{"formula": "Ag2ZnSiTe4", "space_group": "I-4", "property": "point defect", "of": {"defect": "Zn on Ag's site", "site": ["Ag", "2a", 0, 0, 0]}, "method": {"name": "r²SCAN+rVV10 supercell at one k-point, searched from several starting structures in PBEsol, corrected for its size, and set against HSE06's band edges", "program": "VASP 6.6.1, with our DFT code for the band edges and the permittivity, and pydefect 0.10.1 for the correction", "known_error": "This sort of defect wasn't checked systematically, but donors' levels deeper than 0.1 eV were 0.4 eV from measured ones on average, and anion vacancies' 0.6 eV; formation energies were 0.5 eV off for Schottky and Frenkel pairs, nearly all in halides, and a like calculation of neutral oxygen vacancies was 0.8 eV off."}, "notes": ["Charges from +1 to −1 were calculated, in a supercell of 48 atoms whose images lie 11.6 Å apart. There, at one mean-value k-point, away from Γ, VASP relaxed eleven defect structures with PBEsol, and then, with r²SCAN+rVV10, the best at each charge that the defect held. A relaxation stops, often at its first step in the second functional, once it is predicted to gain under 4 meV more in the first or 8 meV in the second, and that gain is counted. One that runs out of steps may have up to 50 meV left. The size correction (after Kumagai and Oba) uses a static permittivity of 11.1 to 11.2 by axis. Of two sites it is on the one that is lowest at a charge of +1, by 0.13 eV in PBEsol. Its other charges were started only there, and on another site its levels may differ.", "The remaining notes are on the crystal's structure and ground state.", "r²SCAN+rVV10 puts Cu's and Ag's filled d levels too high, so such a compound's gap is typically 0.6 to 1.1 eV too narrow, and can close.", "With spin–orbit coupling a gap in r²SCAN+rVV10 is usually too narrow, so it needn't be nearer the real one than the gap without."], "caution": "Some of these results are doubtful; see the notes after them.", "values": {"host_band_gap_eV": 1.56, "stable_charges": [1, 0], "further_charges_may_be_stable": true, "transition_levels": [{"charges": "+1/0", "above_valence_band_eV": null, "below_conduction_band_eV": null}], "formation_energy_with_fermi_level_at_valence_band_top_eV": {"+1": -0.02, "0": null}, "formation_energy_with_fermi_level_in_mid_gap_eV": 0.76, "growth_for_these_energies": {"favours_the_defect": "most", "chemical_potentials_from_elements_at_0_K_eV": {"Zn": -1.07, "Ag": -0.13}, "in_equilibrium_with": ["solid Si₂Te₃ from our own calculations", "solid ZnTe from the Materials Project", "solid Ag₈SiTe₆ from Alexandria"]}}, "structure": {"cell": {"a": 6.303, "c": 11.82}, "sites": [["Ag", "2a", 0, 0, 0], ["Ag", "2c", 0, 0.5, 0.25], ["Zn", "2b", 0, 0, 0.5], ["Si", "2d", 0, 0.5, 0.75], ["Te", "8g", 0.2242, 0.2593, 0.627]], "relaxed_in": "r²SCAN+rVV10", "starting_structure": "a calculated one, made by putting other elements into a structure from the Materials Project or the Crystallography Open Database and relaxing it with the learned potential PET-OMat"}, "ground_state": {"method": "r²SCAN+rVV10", "program": "our DFT code", "energy_above_hull_meV_per_atom": 0, "magnetic_order": "none"}, "notes_on_the_results": {"notes": ["Aligned by the mean electrostatic potential, HSE06's valence-band top lies 0.28 eV below r²SCAN+rVV10's, and its conduction-band bottom 0.19 eV above r²SCAN+rVV10's, whose gap is 1.08 eV with the supercell's settings. These values leave out spin–orbit coupling, which narrows the ground state's gap by 0.18 eV. Unless it is said below, a deep level stays put while those edges move, so its depth changes by that edge's shift.", "The level (+1/0) isn't settled: at a charge of 0, the search for a trapped electron found only one that has at most a quarter of its orbital on any one atom, and whose depth this method can't give. It isn't known whether the defect can turn negative.", "At a charge of +1, it has 4 Te at 2.68 Å, where Ag had 4 Te at 2.75 Å.", "These further numbers aren't settled. By r²SCAN+rVV10's own states, at +1, 0 and −1, (+1/0) lies 0.09 eV inside the conduction band. A carrier in a wide orbital is counted from its band edge there, and moves with it from r²SCAN to HSE06. The energy of an electron in a wide orbital depends on the cell. At its one k-point, the perfect crystal's lowest empty level lies 0.41 eV above the conduction-band bottom. At a charge of 0 the search for a trapped electron found one that is bound by 0.14 eV, but only 22% of it lies on its leading atom. The distortion that traps the electron costs 0.28 eV, so that its light would peak at 1.14 eV.", "These numbers aren't settled, and are only for information. With the Fermi level at the valence-band top, the formation energy came out at 1.52 eV or less at a charge of 0 and 3.47 eV at −1. A bound isn't a run's energy, but that of the next charge with a weakly bound carrier added.", "With the Fermi level less than 0.02 eV above the valence-band top its energy is below zero, so it would form until it had pushed the Fermi level back.", "Places off the site weren't searched at a charge of +1, and so small an ion may lie lower at one. Only the nearest neighbours are listed, so longer bonds may be left out."]}, "run_times": {"this_property": ["Our DFT code, r²SCAN single point, 2 runs (8 atoms): 7 s (36 k-points) and 16 s (200 k-points) on 4 vCPUs (Intel Xeon).", "Our DFT code, r²SCAN single point with band energies, 3 runs (8 atoms): from 10 s (75 k-points, bands at 4 k-points) to 23 s (36 k-points, bands at 62 k-points) on 4 vCPUs (Intel Xeon), summing to 44 s.", "Our DFT code, HSE06 single point with band energies (8 atoms, 75 k-points, bands at 4 k-points): 75 s on 16 vCPUs (Intel Xeon).", "Our DFT code, r²SCAN DFPT Γ-point phonons, permittivity and Born charges with their ground state (8 atoms, 5×5×5 k-mesh, 6×6×6 k-mesh for the field's response in a reduced basis): 12 min on 16 vCPUs (Intel Xeon).", "pydefect, finite-size charge corrections, 16 runs: 1 to 3 s each on 4 vCPUs, summing to 33 s.", "Its runs, timed or not, include those on the perfect crystal, and any on an element, but not those behind its hull of competing phases."]}}